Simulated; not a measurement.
{"formula": "Sr3In3Sn2", "space_group": "Cmcm", "property": "plasma frequency and Fermi velocity", "method": {"name": "r²SCAN", "program": "The DFT code and BoltzTraP2 26.3.1", "known_error": "In our tests on 28 metals, its plasma frequencies missed the measured ones by 13% in the median and were mostly too high, most of all in the magnets Fe and FeSn, at 1.7 and 2.6 times the measured."}, "notes": ["BoltzTraP2 interpolated the bands from 1396 irreducible k-points. The sums over the Fermi surface are at 300 K, without spin–orbit coupling. The plasma frequency is Drude's, unscreened. All electrons are taken to have one mean free path λ, which isn't calculated. Correlations that make electrons heavier are left out."], "values": {"plasma_frequency_eV": 2.42, "rms_fermi_velocity_1e5_m_per_s": 3.85, "resistivity_times_mean_free_path_1e-16_ohm_m2": 35.5, "lowest_plasma_frequency_eV": 1.22, "highest_plasma_frequency_eV": 2.9, "resistivity_times_mean_free_path_along_best_axis_1e-16_ohm_m2": 26.2, "resistivity_times_mean_free_path_along_worst_axis_1e-16_ohm_m2": 97.1}, "structure": {"cell": {"a": 5.14, "b": 11.897, "c": 16.535}, "sites": [["Sr", "4c", 0, 0.149, 0.25], ["Sr", "8f", 0, 0.4227, 0.1113], ["In", "4c", 0, 0.8647, 0.25], ["In", "8f", 0, 0.1211, 0.0337], ["Sn", "8f", 0, 0.2845, 0.6062]], "relaxed_in": "r²SCAN", "starting_structure": "a calculated one from the Alexandria database"}, "ground_state": {"method": "r²SCAN", "program": "dft", "energy_above_hull_meV_per_atom": 84, "magnetic_order": "none"}, "notes_on_the_results": {"notes": ["The plasma frequency is 2.90 eV along a, 2.77 along c and 1.22 along b, with a root mean square of 2.42. On their own k-mesh, these sums have 0.48 states per eV and atom at the Fermi level.", "The resistivity times λ is 26.2 × 10⁻¹⁶ Ω m² along c, 27.6 along a and 97.1 along b, with a harmonic mean of 35.5."]}, "run_times": {"this_property": ["r²SCAN single point with band energies, 9 runs (16 atoms, 96 k-points): from 20 s (bands at 42 k-points) to 3.4 min (bands at 1,396 k-points) on 16 vCPUs (Intel Xeon), summing to 15 min.", "BoltzTraP2, band interpolation and Boltzmann transport, 5 runs (16 atoms): from 2 s (9 bands, 42 irreducible k-points) to 10 s (10 bands, 1,396 irreducible k-points) on 4 vCPUs (Intel Xeon), summing to 21 s.", "Together these used 3.9 vCPU-hours."]}}